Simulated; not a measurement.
{"formula": "Sr5RhAg", "space_group": "P2_1/m", "property": "plasma frequency and Fermi velocity", "method": {"name": "r²SCAN", "program": "The DFT code and BoltzTraP2 26.3.1", "known_error": "In our tests on 28 metals, its plasma frequencies missed the measured ones by 13% in the median and were mostly too high, most of all in the magnets Fe and FeSn, at 1.7 and 2.6 times the measured."}, "notes": ["BoltzTraP2 interpolated the bands from 780 irreducible k-points. The sums over the Fermi surface are at 300 K, without spin–orbit coupling. The plasma frequency is Drude's, unscreened. All electrons are taken to have one mean free path λ, which isn't calculated. Correlations that make electrons heavier are left out."], "structure": {"cell": {"a": 8.671, "b": 4.581, "c": 13.932, "beta": 92.38}, "sites": [["Sr", "2e", 0.065, 0.25, 0.1581], ["Sr", "2e", 0.3468, 0.25, 0.786], ["Sr", "2e", 0.3595, 0.25, 0.3607], ["Sr", "2e", 0.6633, 0.25, 0.976], ["Sr", "2e", 0.8495, 0.25, 0.429], ["Rh", "2e", 0.4458, 0.25, 0.152], ["Ag", "2e", 0.9422, 0.25, 0.6669]], "relaxed_in": "r²SCAN", "starting_structure": "a calculated one from the Alexandria database"}, "values": {"plasma_frequency_eV": 1.87, "rms_fermi_velocity_1e5_m_per_s": 3.23, "resistivity_times_mean_free_path_1e-16_ohm_m2": 48.5, "lowest_plasma_frequency_eV": 1.57, "highest_plasma_frequency_eV": 2.04, "resistivity_times_mean_free_path_along_best_axis_1e-16_ohm_m2": 41.2, "resistivity_times_mean_free_path_along_worst_axis_1e-16_ohm_m2": 65.4}, "ground_state": {"method": "r²SCAN", "program": "dft", "energy_above_hull_meV_per_atom": 68, "magnetic_order": "none"}, "notes_on_the_results": {"notes": ["The plasma frequency is 2.04 eV at 4° from the normal to the bc plane, 1.97 along b and 1.57 at 4° from c, with a root mean square of 1.87. On their own k-mesh, these sums have 0.51 states per eV and atom at the Fermi level.", "The resistivity times λ is 41.2 × 10⁻¹⁶ Ω m² along a, 45.0 along b and 65.4 normal to the ab plane, with a harmonic mean of 48.5.", "The remaining notes are on the crystal's structure and ground state.", "Started from a learned potential's guess instead, DFT relaxes the crystal into another form, with space group P2_1/m and 39.97 Å³ per atom, which is 4 meV per atom lower."]}, "run_times": {"this_property": ["r²SCAN single point with band energies, 7 runs (14 atoms, 100 k-points): from 16 s (bands at 114 k-points) to 76 s (bands at 780 k-points) on 16 vCPUs (AMD EPYC), summing to 4.4 min.", "BoltzTraP2, band interpolation and Boltzmann transport, 4 runs (14 atoms): from 2 s (9 bands, 48 irreducible k-points) to 3 s (9 bands, 780 irreducible k-points) on 4 vCPUs (AMD EPYC), summing to 9 s.", "Together these used 72 vCPU-minutes."]}}